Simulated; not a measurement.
{"formula": "MgZnBr4", "space_group": "C2/m", "property": "effective masses", "method": {"name": "r²SCAN+rVV10 without spin–orbit coupling or phonons, as the bare bands' conductivity masses, averaged over each edge's carriers at 300 K", "program": "The DFT code and BoltzTraP2 26.3.1", "known_error": "In our tests against HSE06 with spin–orbit coupling, r²SCAN's mean masses were 8% off for the electrons of 12 semiconductors and 13% off for the holes of nine, which were mostly too light."}, "notes": ["The layers lie in the bc plane.", "A carrier's mass is the harmonic mean over directions.", "The distance to the next band is the least at one k-point, among the states within 0.1 eV of the edge.", "Coordinates of k are in the reciprocal axes of the conventional cell.", "The remaining notes are on the crystal's structure and ground state.", "The gap of a halide in r²SCAN+rVV10 is typically 25 to 35% too narrow, by our tests."], "structure": {"cell": {"a": 14.089, "b": 3.776, "c": 6.543, "beta": 117.65}, "sites": [["Mg", "2a", 0, 0, 0], ["Zn", "2d", 0, 0.5, 0.5], ["Br", "4i", 0.1189, 0, 0.4571], ["Br", "4i", 0.3803, 0, 0.0516]], "relaxed_in": "r²SCAN+rVV10", "starting_structure": "a calculated one from the Alexandria database"}, "values": {"electron_mass_mₑ": 0.39, "electron_masses_by_direction_mₑ": {"along b": 0.3, "at 16° from c": 0.36, "at 16° from the normal to the bc plane": 0.62}, "electron_mass_within_layers_mₑ": 0.33, "electron_density_of_states_mass_mₑ": 0.39, "effective_density_of_conduction_states_at_300_K_per_cm3": 6.2e+18, "conduction_bottom_at": "Γ", "distance_to_the_next_conduction_band_eV": 1.67, "hole_mass_mₑ": 1.7, "hole_masses_by_direction_mₑ": {"along b": 0.87, "at 6° from c": 2.5, "at 6° from the normal to the bc plane": 4.0}, "hole_mass_within_layers_mₑ": 1.3, "hole_density_of_states_mass_mₑ": 6.7, "effective_density_of_valence_states_at_300_K_per_cm3": 4.4e+20, "valence_top_at": "near k = (0.83, 0, −0.33)", "distance_to_the_next_valence_band_eV": 0.0}, "ground_state": {"method": "r²SCAN+rVV10", "program": "dft", "energy_above_hull_meV_per_atom": 25, "magnetic_order": "none"}, "run_times": {"this_property": ["r²SCAN+rVV10 single point with band energies, 2 runs (6 atoms, 60 k-points): 9 s (bands at 1 k-point) and 15 s (bands at 112 k-points) on 4 vCPUs (Intel Xeon).", "r²SCAN+rVV10 single point with band energies, 4 runs (6 atoms, 60 k-points): from 5 s (bands at 261 k-points) to 13 s (bands at 320 k-points) on 16 vCPUs (Intel Xeon), summing to 33 s.", "BoltzTraP2, band interpolation and Boltzmann transport (6 atoms, 6 bands, 637 irreducible k-points): 14 s on 4 vCPUs (AMD EPYC).", "Together these used 11 vCPU-minutes."]}}